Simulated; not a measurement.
{"formula": "ZnSeBr", "space_group": "P2/m", "property": "orbital make-up of the electronic states", "method": {"name": "r²SCAN+rVV10, with Löwdin's projections of the states", "program": "our DFT code", "known_error": "In our tests on 61 crystals, our DFT code and VASP agreed within 0.05 eV on a centre and 1 point on a share nine times in ten, but another choice of orbitals often changes a share by 10 to 60% of itself, and typically moves a centre by 0.1 eV, or by 0.3 for an early metal's d and 0.7 for a metal's p."}, "notes": ["Our DFT code projects the states on free atoms' orbitals, made orthogonal by Löwdin's method, and our own script averages over energy, so counts and shares are approximate.", "A shell's centre is the mean energy of the middle 80% of its filled states, over all its element's atoms, and its marks are the means around their 10% and 90% points. Its count includes its share of the bonds, so a formally empty shell has one too.", "In our tests against measurement (in arXiv:1505.05245 and arXiv:2007.11150), r²SCAN put the d states of Zn and Cd 1.6 to 3.2 eV too high.", "Energies are from the valence-band top, and states are counted down to −17 eV. A shell may have gaps between its marks, so its centre is a mean and needn't be a level. Weight in a distant band can pull a mark far out, and the centre too.", "The shares of the highest filled and the lowest empty state are means over any states that are degenerate with them. Those within 0.3 eV can differ, since a flatter band nearby can outweigh that state.", "The rest of the states lies in shells that aren't named, such as most elements' outer s, or in no orbital, as between the atoms. Most metals' empty p shells aren't projected on, so their neighbours' counts and shares take in part of that weight.", "These states are calculated without spin–orbit coupling, which would split Br 4p and Se 4p.", "The remaining notes are on the crystal's structure and ground state.", "The gap in r²SCAN+rVV10 is typically 20 to 30% too narrow, by our tests."], "values": {"filled_shells": {"Zn 3d": {"electrons_per_atom": 10.0, "centre_eV": -6.6, "lower_mark_eV": -6.8, "upper_mark_eV": -6.0}, "Se 4p": {"electrons_per_atom": 4.6, "centre_eV": -2.76, "lower_mark_eV": -5.9, "upper_mark_eV": -0.7}, "Br 4p": {"electrons_per_atom": 5.6, "centre_eV": -2.78, "lower_mark_eV": -5.2, "upper_mark_eV": -1.5}}, "shares_within_0.3_eV_of_the_valence_band_top_percent": {"Se 4p": 82, "Br 4p": 10, "Zn 3d": 4, "the rest": 4}, "shares_within_0.3_eV_of_the_conduction_band_bottom_percent": {"Se 4p": 76, "Br 4p": 2, "the rest": 21}, "shares_of_the_highest_filled_state_percent": {"Se 4p": 81, "Br 4p": 12, "Zn 3d": 4, "the rest": 3}, "shares_of_the_lowest_empty_state_percent": {"Se 4p": 67, "Br 4p": 1, "the rest": 31}}, "structure": {"cell": {"a": 6, "b": 3.92, "c": 6.846, "beta": 103.63}, "sites": [["Zn", "2m", 0.1095, 0, 0.3018], ["Se", "2n", 0.185, 0.5, 0.1147], ["Br", "2m", 0.2919, 0, 0.6604]], "relaxed_in": "r²SCAN+rVV10", "starting_structure": "a calculated one from the Alexandria database"}, "ground_state": {"method": "r²SCAN+rVV10", "program": "our DFT code", "energy_above_hull_meV_per_atom": 47, "magnetic_order": "none"}, "notes_on_the_results": {"notes": ["The remaining notes are on the crystal's structure and ground state.", "The crystal's relaxation began in space group P-1 with 6 atoms in the primitive cell, and ended within 0.03 Å of the higher symmetry of space group P2/m."]}, "run_times": {"this_property": ["Our DFT code, r²SCAN+rVV10 single point with density of states (6 atoms, 140 k-points, 1,260-point k-mesh for the density of states): 51 s on 16 vCPUs (Intel Xeon)."]}}